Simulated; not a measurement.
{"formula": "Sr3YbI8", "space_group": "Cm", "property": "relaxed structure and formation energy", "method": {"name": "r²SCAN+rVV10", "program": "our DFT code", "known_error": "On compounds with a large volume per atom in our tests, it missed measured formation enthalpies by 0.06 eV per atom and volumes by 1.7% on average. Its competing phases and elements may have used any of our builds. Put on one zero, their energies agreed within 0.13 meV per atom in nine of ten, but about one magnetic run in fifty ended in another state."}, "notes": ["DFT took every step of the relaxation. No distortion of lower symmetry was looked for, except any that an order of spins or orbitals brings, so the crystal may be unstable against one.", "The values with spin–orbit coupling rest on a further run, with no atom moved. All the others leave it out. In our tests on six compounds, our DFT code and VASP differed by 0.01 eV per atom on average in the coupling's effect on the formation energy.", "The hull is built from a list of measured and predicted phases of these elements, in the same method. Most of those were relaxed by a learned potential and then loosely by DFT, which in a few left the potential's cell as it was.", "A label such as Sr1 counts that element's sites, in the structure's order.", "The formation energy is relative to fcc Sr (ferromagnetic in r²SCAN+rVV10, unlike the real metal; the moments lower that metal by about 8 meV per Sr atom), fcc Yb and solid I₂.", "Our list of phases has no other structure of this formula, so none was compared.", "r²SCAN binds trivalent Yb too weakly, by about 0.6 eV for each Yb atom beyond its usual error, and divalent YbCl₂ by 0.4, in our tests against measurement.", "With spin–orbit coupling a gap in r²SCAN+rVV10 is usually too narrow, so it needn't be nearer the real one than the gap without."], "caution": "Some of these results are doubtful; see the notes after them.", "values": {"formation_energy_eV_per_atom": -1.855, "energy_above_hull_meV_per_atom": 39, "cohesive_energy_eV_per_atom": 3.5, "band_gap_eV": 1.26, "gap_is_direct": true, "least_direct_gap_eV": 1.26, "density_g_per_cm3": 4.84, "volume_Å3_per_atom": 41.49, "magnetic_order": "none", "formation_energy_with_spin_orbit_eV_per_atom": -1.827, "band_gap_with_spin_orbit_eV": 0.73, "least_direct_gap_with_spin_orbit_eV": 0.73, "dimensions_of_bonding": 3, "is_polar": true, "nearest_neighbours_Å": {"Yb–I": 3.08, "Sr–I": 3.22}, "neighbours": {"Sr1": "8 I at 3.29 to 3.66 Å [distorted SrI₈ triangular dodecahedron]", "Sr2": "7 I at 3.22 to 3.53 Å", "Yb": "6 I (3 at 3.08, 1 at 3.11 and 2 at 3.21 Å)", "I1, I3 and I6": "1 Yb at 3.08 to 3.21 Å and 3 Sr at 3.37 to 3.66 Å", "I2": "3 Sr (2 at 3.30 and 1 at 3.57 Å)", "I4": "3 Sr (2 at 3.22 and 1 at 3.38 Å)", "I5": "1 Yb at 3.08 Å and 2 Sr at 3.29 and 3.36 Å"}, "lowest_mixture_of_other_formulas": [{"formula": "SrI2", "space_group": "Pnma", "share_of_atoms": 0.75, "formation_energy_eV_per_atom": -1.944, "structure_is_from": "the Materials Project"}, {"formula": "YbI2", "space_group": "P-3m1", "share_of_atoms": 0.25, "formation_energy_eV_per_atom": -1.744, "structure_is_from": "the Materials Project"}], "energy_above_that_mixture_meV_per_atom": 39, "lower_form_from_a_second_start": {"space_group": "Cm", "cell": {"a": 12.815, "b": 9.678, "c": 8.69, "beta": 114.84}, "sites": [["Sr", "2a", 0, 0, 0], ["Sr", "4b", 0.1185, 0.2522, 0.556], ["Yb", "2a", 0.4979, 0, 1.0033], ["I", "2a", 0.2089, 0, 0.8501], ["I", "2a", 0.4461, 0, 0.3304], ["I", "2a", 0.7057, 0, 0.8494], ["I", "2a", 0.9516, 0, 0.3441], ["I", "4b", 0.1634, 0.261, 0.2088], ["I", "4b", 0.4131, 0.239, 0.7153]]}}, "structure": {"cell": {"a": 12.374, "b": 10.034, "c": 9.372, "beta": 121.16}, "sites": [["Sr", "2a", 0, 0, 0], ["Sr", "4b", 0.04, 0.2611, 0.4983], ["Yb", "2a", 0.4392, 0, 0.8719], ["I", "2a", 0.1644, 0, 0.7922], ["I", "2a", 0.3289, 0, 0.3105], ["I", "2a", 0.6554, 0, 0.7947], ["I", "2a", 0.904, 0, 0.2789], ["I", "4b", 0.0671, 0.3007, 0.1625], ["I", "4b", 0.3561, 0.2729, 0.6637]], "relaxed_in": "r²SCAN+rVV10", "before_relaxation": {"source": "a calculated one from the Alexandria database", "space_group": "Cm", "cell": {"a": 12.524, "b": 10.212, "c": 9.482, "beta": 120.7}, "sites": [["Sr", "2a", 0, 0, 0], ["Sr", "4b", 0.0383, 0.2611, 0.4983], ["Yb", "2a", 0.4401, 0, 0.8817], ["I", "2a", 0.1613, 0, 0.7883], ["I", "2a", 0.3343, 0, 0.3081], ["I", "2a", 0.6503, 0, 0.7908], ["I", "2a", 0.9084, 0, 0.2803], ["I", "4b", 0.0686, 0.2979, 0.1638], ["I", "4b", 0.3558, 0.2679, 0.6691]]}}, "notes_on_the_results": {"notes": ["Through its 8 I, Sr1 shares edges with 6 Sr and 2 Yb, and corners with 2 Sr and 2 Yb. Through its 7 I, Sr2 shares edges with 5 Sr and 2 Yb, and corners with 3 Sr and 1 Yb. Through its 6 I, Yb shares edges with 6 Sr, and corners with 4 Sr.", "Started from a learned potential's guess instead, DFT relaxes the crystal into another form, with space group Cm and 40.76 Å³ per atom, which is 19 meV per atom lower, and which the energy above the hull doesn't count.", "Neighbours in that form: Sr1 and Sr2 have 7 I at 3.26 to 3.45 Å. Yb has 7 I at 3.14 to 3.45 Å. I1 and I3 have 3 Sr at 3.33 to 3.43 Å and 1 Yb at 3.37 to 3.45 Å. I2 and I5 have 1 Yb at 3.14 to 3.18 Å and 2 Sr at 3.29 to 3.30 Å. I4 has 3 Sr (2 at 3.26 and 1 at 3.30 Å). I6 has 1 Yb at 3.24 Å and 3 Sr (1 at 3.38, 1 at 3.43 and 1 at 3.45 Å).", "The other values and the later notes are of the crystal, and not of that form.", "No moments survive from a start with parallel spins.", "The band gap is direct, at a point near k = (0.63, 0, −0.65). The valence bands are as high at Γ, to within 0.01 eV. r²SCAN puts ytterbium's filled 4f states too high, so the real gap may be much wider than r²SCAN's. Here k is in the reciprocal axes of the conventional cell."]}, "run_times": {"relaxation_and_ground_state": ["The learned potential PET-MAD, first guess at the structure, which DFT may not use (12 atoms): 16 s on 4 vCPUs (AMD EPYC).", "Our DFT code, r²SCAN+rVV10 single point, 3 runs (12 atoms): from 11 s (12 k-points) to 19 s (24 k-points, spin-polarised) on 4 vCPUs (AMD EPYC), summing to 48 s.", "Our DFT code, r²SCAN+rVV10 relaxation, 4 runs (12 atoms): from 8 s (24 k-points, 4 steps) to 10 s (80 k-points, 2 steps) on 16 vCPUs (AMD EPYC), summing to 38 s.", "Our DFT code, r²SCAN+rVV10 relaxation (12 atoms, 12 k-points, 5 steps): 17 s on 4 vCPUs (AMD EPYC).", "Our DFT code, r²SCAN+rVV10 single point with band energies, 3 runs (12 atoms, 24 k-points): from 10 s (bands at 30 k-points) to 15 s (bands at 65 k-points) on 16 vCPUs (AMD EPYC), summing to 36 s.", "Our DFT code, r²SCAN+rVV10+SOC single point with band energies, 2 runs (12 atoms, 12 k-points): 17 s (with a search for the band edges over many further k-points) and 87 s (bands at 10 k-points) on 16 vCPUs.", "Together these used 53 vCPU-minutes."]}}